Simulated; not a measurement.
{"formula": "Rb2Cu2CrS4", "space_group": "P4_2/mcm", "property": "band gap", "method": {"name": "HSE06, without phonons or spin–orbit coupling", "program": "dft", "known_error": "In our tests on 44 magnetic insulators of 3d metals, HSE06 missed the measured gap, mostly an edge of absorption, by 0.7 eV on average, and was usually too wide."}, "notes": ["The least direct gap is taken within one spin.", "HSE06 can open a false gap in a magnetic chalcogenide, pnictide or intermetallic compound of V, Cr, Fe, Co or Ni that is really a metal, or make a real gap far too wide: in one of our tests three times the measured one.", "The remaining notes are on the crystal's structure and ground state.", "r²SCAN can choose the wrong magnetic order, or give one to a crystal that really has none."], "caution": "The crystal's structure or ground state is in some doubt; see the notes after the results.", "values": {"band_gap_eV": 1.19, "gap_type": "indirect", "valence_top_at": "M", "conduction_bottom_at": "Γ", "least_direct_gap_eV": 1.55, "least_direct_gap_at": "M"}, "structure": {"cell": {"a": 5.615, "c": 13.009}, "sites": [["Rb", "4i", 0.2619, 0.2619, 0], ["Cu", "4e", 0, 0.5, 0.25], ["Cr", "2b", 0, 0, 0.25], ["S", "8o", 0.232, 0.232, 0.3435]], "relaxed_in": "r²SCAN", "starting_structure": "a guess, made by putting other elements into another crystal's structure, and relaxing or resizing it with learned potentials"}, "ground_state": {"method": "r²SCAN", "program": "dft", "energy_above_hull_meV_per_atom": 0, "band_gap_eV": 0.26, "magnetic_order": "ferromagnetic", "kind_of_order_is_decided_in_this_method": false}, "notes_on_the_results": {"notes": ["Both edges belong to the majority spin.", "The remaining notes are on the crystal's structure and ground state.", "The magnetic order is undecided, since the lowest states are too close to rank with confidence.", "The gap depends on the order: in r²SCAN and on the same k-points, another state, with opposed spins and no net moment, has a gap that is 0.18 eV wider.", "Calculated moments can open a gap as narrow as this crystal's in one that is really a metal, as r²SCAN's do in TaSe₂, though a real gap may also be wider."]}, "run_times": {"this_property": ["HSE06 single point with band energies (18 atoms, 16 k-points, bands at 5 k-points, spin-polarised): 50 s on 16 vCPUs (Intel Xeon)."]}}